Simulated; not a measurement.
{"formula": "C2H9FeNO7P2", "space_group": "P-1", "property": "altermagnetism and spin splitting", "method": {"name": "r²SCAN+U+rVV10 (U = 2.5 eV on Fe)", "program": "dft", "known_error": "Its classing of a given order agreed with a second analysis for all 137 antiferromagnets in our tests, so it is as sure as the calculated order and structure."}, "notes": ["These values belong to the calculated collinear order, which may well not be the real one, and another order would have others.", "The remaining notes are on the crystal's structure and ground state.", "In our tests on oxides, the gap in r²SCAN with a U missed measured ones by 0.5 eV on average, and was about as often too wide as too narrow.", "r²SCAN+U+rVV10 can choose the wrong magnetic order, or give one to a crystal that really has none."], "structure": {"cell": {"a": 5.504, "b": 7.668, "c": 9.876, "alpha": 71.61, "beta": 82.67, "gamma": 87.3}, "sites": [["N", "2i", 0.2052, 0.146, 0.3655], ["H", "2i", 0.0507, 0.1825, 0.3133], ["H", "2i", 0.125, 0.7977, 0.0589], ["H", "2i", 0.1587, 0.1246, 0.474], ["H", "2i", 0.2331, 0.8425, 0.8409], ["H", "2i", 0.2087, 0.3882, 0.0339], ["H", "2i", 0.2677, 0.1506, 0.0564], ["H", "2i", 0.2915, 0.0331, 0.3446], ["H", "2i", 0.3186, 0.2595, 0.3327], ["H", "2i", 0.4936, 0.3167, 0.9629], ["Fe", "2i", 0.1777, 0.6372, 0.3633], ["C", "2i", 0.1933, 0.3163, 0.843], ["C", "2i", 0.2973, 0.2903, 0.9833], ["P", "2i", 0.2763, 0.544, 0.7122], ["P", "2i", 0.2821, 0.14, 0.7552], ["O", "2i", 0.073, 0.6864, 0.137], ["O", "2i", 0.0978, 0.1586, 0.6487], ["O", "2i", 0.1245, 0.5573, 0.5893], ["O", "2i", 0.2023, 0.6928, 0.7804], ["O", "2i", 0.2357, 0.9514, 0.8805], ["O", "2i", 0.4481, 0.4618, 0.3303], ["O", "2i", 0.4519, 0.8464, 0.3072]], "relaxed_in": "r²SCAN+U+rVV10 (U = 2.5 eV on Fe)", "starting_structure": "a measured one from the Crystallography Open Database"}, "values": {"is_altermagnet": false, "largest_spin_moment_within_a_sphere_μB": 3.44}, "ground_state": {"method": "r²SCAN+U+rVV10", "program": "dft", "energy_above_hull_meV_per_atom": 90, "magnetic_order": "antiferromagnetic"}, "notes_on_the_results": {"notes": ["In the calculated order, spins are parallel out to 3.32 Å, and opposed in all of the Fe–Fe pairs at 4.74 Å and in all at 5.50 Å. The real crystal's pattern can be another.", "It isn't an altermagnet, since a translation takes one spin's atoms to the other's, which makes the two spins' bands the same at every k-point. None of the orders that were searched is one."]}}